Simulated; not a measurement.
{"property": "XPS core-level shifts at a defect", "host": "diamond", "formula": "C", "space_group": "Fd-3m", "defect": "O on a site of C next to Sn on a site of C", "symbol": "O_C–Sn_C(+2)", "charge": 2, "series": ["Core-level shifts of O in diamond", "Core-level shifts of Sn in diamond"], "method": "Every value is calculated by DFT, and not measured, in the plane-wave PAW program VASP 6.6.1. The cell has 216 sites, on a lattice from r²SCAN in our DFT code, with one mean-value k-point, a cutoff of 410 eV and the PAW files C, O and Sn_d. The start is the lowest state of this charge in an earlier search of many sites, shapes and spins, in r²SCAN and HSE06. Its relaxation is in the meta-GGA r²SCAN, as a closed shell. That state's bonds, charges and core levels are used to choose at most three atoms, within 5.5 Å of the defect. On that structure, r²SCAN, the screened hybrid HSE06 and the GGA PBEsol give each one's binding energy as the difference of two total energies (ΔSCF), without and with a whole core hole. Its electron leaves the cell, the valence electrons relax, and the atoms and the other core electrons are held. The hole has no spin, and there is no spin–orbit coupling. Such an energy holds a constant of the PAW file, so only its shift is given, from a reference in the same supercell. Our own code aligns each cell with the perfect one by its far atoms' core levels, and takes out the potential of a charged defect's images, as Kumagai and Oba's point charges (Phys. Rev. B 89, 195205) in the crystal's calculated static permittivity. The warm-ups start from neutral atoms' density, which in a charged cell draws a harmless warning from VASP's mixer (BRMIX).", "definitions": "A positive shift is to a higher binding energy. It's that between two peaks of one sample, with one Fermi level, in the limit of few defects. A defect that moves the Fermi level also moves all the peaks together, which isn't counted. A charged defect's own potential is counted, with no screening by free carriers or by a nearby defect of the other sign. The initial-state part is from the Kohn–Sham core level in the ground state, and the screening part is the rest, which is negative where the electrons screen the hole better than at the reference. The final state is the one that an SCF with a closed shell reached, and there are no satellites, widths or intensities. Few atoms lie beside a dilute defect, so a shift doesn't show that its peak could be seen. A small v is a vacancy.", "lab_check": "This method missed its lab check, whose mark was a mean miss of 25%. On 36 shifts of a host's atom with one or two known bonds changed, r²SCAN's mean miss was 0.63 eV, or 56% of the measured shifts' mean size (59% in HSE06 and 52% in PBEsol). Of the 34 that were measured at 0.3 eV or more, it gave 33 the right sign and 1 almost no shift, but it gave the smaller shift of Si–H in silicon the wrong sign. All are lines of O, C, Si, Ge or As, so no metal's line was checked, and none was measured at a lone defect in a bulk crystal. They are of the same bond at a surface, at an interface or in a film, where its strain, screening and charge differ. Our shift was too large in 13 of the 14 where our defect was charged (mostly O–H), and too small in 15 of the 22 where it was neutral. On 6 shifts between two forms of a guest, mostly in heavily doped or implanted samples, r²SCAN's mean miss was 2.55 eV (89%), with every sign right. Most of that miss is from two shifts in SiO₂ between forms of opposite charge, which it made about 2.5 times too large.", "known_error": "In our tests in r²SCAN, a cell about twice as large moved 35 shifts at 16 charged defects by a mean 0.02 eV (1.5% of their mean size) and at most 0.08, and 12 shifts at 6 neutral ones by a mean 0.04 eV (6%) and at most 0.15, at a deep defect in silicon. A cutoff of 600 eV with harder PAW files for the light elements moved 20 shifts by a mean 0.01 eV (0.7%). Like atoms' core levels in the perfect cells differ by up to 0.04 eV, and mostly by under 0.01, so a shift of under 0.1 eV means little. Searching 61 defects again, with three times the random moves, found a lower state at 7 of their 183 stable charges (4%).", "notes": ["With one k-point, atoms that should be alike beside a deep defect in silicon can differ in their places and shifts, and the most shifted of them is the one given. This host has shown the same error."], "lines": [{"line": "O 1s", "atom": "O1", "which": "the defect's own O", "neighbours_in_r²SCAN": "3 C at 1.61 to 1.63 Å and 1 Sn at 1.93 Å", "against": "the line of O_i(0) in the same crystal", "note": "With the hole the far atoms feel only part of the charge that they do of a hole in the perfect crystal (61% in r²SCAN). So some charge may have fallen towards that hole, or another final state may lie close by, and this shift is less sure.", "shift_eV": {"r²SCAN": 4.09, "HSE06": 4.36}, "no_value": {"PBEsol": "With the core hole, the far atoms feel about half of the usual charge or less, by a rough test of ours. So unless a filled defect level is only polarised, the valence band may have given the defect much of an electron, leaving a hole spread over the cell, whose energy this cell can't give."}, "agreement_between_methods": "The two methods agree on the sign. They span 0.27 eV, or 6% of their mean size.", "parts_in_r²SCAN_eV": {"initial_state": 6.01, "screening": -1.92}, "alignment_and_images_included_in_r²SCAN_eV": 1.38, "reference_sites_in_r²SCAN": [{"neighbours": "2 C at 1.27 Å"}]}, {"line": "Sn 3d", "atom": "Sn2", "which": "the defect's own Sn", "neighbours_in_r²SCAN": "6 C at 1.87 to 2.57 Å and 1 O at 1.93 Å", "against": "the line of Sn_C(0) in the same crystal", "shift_eV": {"r²SCAN": 2.76, "HSE06": 2.86, "PBEsol": 2.71}, "agreement_between_methods": "The three methods agree on the sign. They span 0.15 eV, or 5% of their mean size.", "parts_in_r²SCAN_eV": {"initial_state": 2.62, "screening": 0.14}, "alignment_and_images_included_in_r²SCAN_eV": 1.24, "reference_sites_in_r²SCAN": [{"neighbours": "4 C at 1.88 Å"}]}, {"line": "C 1s", "atom": "C4", "which": "the C whose bonds the defect changes most, or one of several such, which is on or near a site of its own, 1.6 Å from the nearest part of the defect", "neighbours_in_r²SCAN": "3 C at 1.50 to 1.53 Å and 1 O at 1.62 Å", "against": "the line of C in the perfect crystal", "no_value": {"r²SCAN": "With the core hole, the far atoms feel about half of the usual charge or less, by a rough test of ours. So unless a filled defect level is only polarised, the valence band may have given the defect much of an electron, leaving a hole spread over the cell, whose energy this cell can't give."}}], "structure_in_r²SCAN": {"shape": "One O lies 0.36 Å from a 4-fold site of C, with 3 C at 1.61 to 1.63 Å and 1 Sn at 1.93 Å. One Sn lies on a 4-fold site of C, with 6 C at 1.87 to 2.57 Å and 1 O at 1.93 Å. Those two atoms are 1.93 Å apart.", "largest_force_eV_per_Å": 0.03, "triplet_above_the_closed_shell_at_this_structure_and_k_point_eV": 1.63, "nearest_and_most_shifted_atoms": {"columns": "atom, x, y and z (Å from the defect's middle), and initial-state shift (eV; C 1s, O 1s and Sn 3d) from its own site in the perfect crystal, or for one of the defect's own atoms from its reference", "rows": ["O1 0.559 -0.559 0.553 +6.01", "Sn2 -0.559 0.559 -0.553 +2.62", "C3 1.348 -1.348 -0.610 +3.91", "C4 1.349 0.615 1.352 +3.94", "C5 -0.616 -1.349 1.353 +3.94", "C6 0.570 1.614 -1.612 +0.41", "C7 -1.617 1.616 0.575 +0.43", "C8 -1.615 -0.570 -1.612 +0.41", "C9 2.166 -2.166 0.345 +1.75", "C10 2.165 -0.342 2.169 +1.76", "C11 0.342 -2.165 2.169 +1.76", "C12 2.148 -0.336 -1.441 +2.01", "C13 0.336 -2.148 -1.441 +2.01", "C14 -2.373 2.373 -0.508 +1.43", "C15 2.148 1.445 0.340 +2.01", "C16 -1.445 -2.148 0.340 +2.01", "C17 0.335 1.444 2.151 +2.03", "C18 -1.444 -0.335 2.151 +2.03"]}, "references": {"O_i(0)": "One O lies 0.88 Å from a 4-fold site of C, with 2 C at 1.27 Å. Of the host's other atoms, these have drawn apart: C–C from 1.54 to 2.38 Å.", "Sn_C(0)": "One Sn lies on a 4-fold site of C, with 4 C at 1.88 Å."}, "primitive_cell_Å": ["0.0000 1.7799 -1.7799", "-1.7799 -1.7799 0.0000", "0.0000 1.7799 1.7799"], "supercell_matrix": [[-3, 0, 3], [-3, 0, -3], [-3, -6, -3]], "nearest_image_Å": 10.7}, "run_times": ["r²SCAN relaxation in VASP, with core levels and a triplet's single point, 3 runs (216 to 217 atoms): 354 to 366 s each on 16 vCPUs (AMD EPYC, Intel Xeon).", "r²SCAN relaxation of the perfect cell in VASP, with core levels and Bader charges (216 atoms): 156 s on 16 vCPUs (AMD EPYC).", "r²SCAN single point in VASP, and its Bader charges in critic2 (216 atoms): 141 s on 16 vCPUs (AMD EPYC).", "r²SCAN single points without a core hole and with each, in VASP, from a semilocal warm-up, 4 runs (216 to 217 atoms): 153 to 471 s each on 16 vCPUs (AMD EPYC).", "HSE06 single point without a core hole, in VASP, from a semilocal warm-up, 4 runs (216 to 217 atoms): 314 to 429 s each on 16 vCPUs (AMD EPYC).", "HSE06 single point with a core hole, in VASP, from a semilocal warm-up, 5 runs (216 to 217 atoms): 248 to 444 s each on 16 vCPUs (AMD EPYC, Intel Xeon).", "PBEsol single points without a core hole and with each, in VASP, from a semilocal warm-up, 4 runs (216 to 217 atoms): 142 to 208 s each on 16 vCPUs (AMD EPYC).", "PBEsol single point without a core hole, in VASP, from a semilocal warm-up (216 atoms): 80 s on 16 vCPUs (AMD EPYC)."]}